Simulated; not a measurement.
{"fragment": "HI", "formula": "HI", "covered_by": "Me-amd*, 5 in the cell, or 3.1 a nm²", "abbreviations": {"Me-amd": "N,N'-dimethylacetamidinate, C4H9N2"}, "face": "Ru(0001)", "about": "Part of a network of reactions for the thermal atomic layer deposition of Ru on itself. The slab was cut from the crystal at rev-vdW-DF2's lattice (a = 2.711, c = 4.276 Å), and is 6.4 Å thick, with its lowest 50% of atoms held. In rev-vdW-DF2's tests of this slab with Cl, CO and an adatom, a finer k-mesh than the energies' moved an energy of adsorption by up to 0.01 eV (0.5%), a wider cell (where the site was the same) by 0.01 eV (0.6%), and more held layers by 0.07 eV (3.3%), where the percentages are of those energies' mean size.", "method": "Plane-wave PAW DFT in our DFT code. rev-vdW-DF2 made the structures and vibrations, from starts that learned potentials proposed, and r²SCAN+rVV10, optB88-vdW and RPBE are single points on those structures. optB88-vdW is close kin to rev-vdW-DF2, so their agreement shows little. RPBE has no dispersion, so it binds large fragments too weakly, to the slab and to each other. A star marks what is adsorbed. Energies are electronic, with no zero-point energy unless they say so. PET-MAD ran with D3 dispersion. The slab is Ru100, with its lowest 50 atoms held, in a cell of 1.59 nm² by 25 Å, with a dipole correction. Its k-mesh is 2×2 shifted for structures and 3×3 shifted for energies, which are extrapolated from a Gaussian smearing of 0.2 eV. Each energy had a search for lower electronic states. rev-vdW-DF2's also tested for a magnet, and the other methods have spin only where it found one. In a bond or a structure the slab's atoms are marked (s) and the layer's (l), and z is from the slab's highest atom under the layer alone. Atoms count as bonded within 1.22 times the sum of their covalent radii plus 0.1 Å, and hollows of different stacking aren't told apart. Wavenumbers are with the slab held still, so by the reduced mass the stretch of a bond to one of its atoms is too low, by up to about half where that atom is much the lighter. The layer is held still too, so the stretch of a heavy atom's bond to one of its light atoms can be several times too low. The layer's copies are spectators, and whatever the equation names is added to them. Every structure has that same count, which stay whole on the slab but are arranged anew, and its energy is taken against the layer alone, as its own search arranged it, which needn't be the lowest way. What is added can squeeze the spectators into the rest of a small cell, which can cost more than on a wide face at this coverage. Only a metal atom that is added, bare or in a complex, may bond to spectators, and not if one of its ligands is their like. Any other bond to one counts as another species, and so as another step. Whether such a layer would form, or last at a process's temperature, isn't tested here.", "the_layer_alone_in_rev-vdW-DF2": {"copies_by_their_bonds": {"N to 1 Ru (×2)": 3, "N to 1 Ru; N to 2 Ru": 2}}, "known_errors": ["Against 9 binding energies of H, O and small molecules on Ru, Rh and Ir, derived from measurements, the mean absolute error was 0.33 eV (29% of the mean size) in rev-vdW-DF2, 0.49 (43%) in r²SCAN+rVV10, 0.33 (29%) in optB88-vdW and 0.29 (25%) in RPBE. In rev-vdW-DF2, all of them were too strong. RPBE's error is mostly that of NH₃ and two alkanes, which it binds too weakly or not at all. In rev-vdW-DF2, 7 differences between them of over 0.2 eV (0.61 on average) were 25% off, and 100% had the right sign. So rev-vdW-DF2 missed our pass mark (0.2 eV and 25%, with differences under 50% off and 85% right in sign). Trends between faces are barely tested. No measured case had a halogen, a precursor or a large ligand, or was on Mo or a compound.", "That check is of clean faces. Among spectators only two values were checked, water's binding among O on Ru and CO's barrier to burning among O on Rh (with 0.44 of a layer, against the measured 0.5), and the mean absolute error was 0.18 eV (20% of the mean size) in rev-vdW-DF2, 0.33 (37%) in r²SCAN+rVV10, 0.18 (21%) in optB88-vdW and 0.27 (30%) in RPBE. These are too few for a pass.", "A lower arrangement may exist. A fragment that is no step's reactant has seldom had such a start.", "Of 161 random states and tops on covered faces, a search twice as long from another seed found one lower by over 0.1 eV for 29 (18%), by 1.12 eV at most, and only a higher one for 25. It found one for 1 of the 2 that had none.", "In 14 random cases with no spin in the narrower cells, VASP's r²SCAN+rVV10 gave the saddles' heights over their two ends within 0.008 eV of this program's on average (1.0% of their mean size), and 0.04 eV at worst."], "search": "The learned potential PET-MAD relaxed 69 starts, and then 32 changes to the lowest. Some were set aside, as it broke up (13 starts); it bonded to a spectator (3 starts). Another learned potential relaxed the lowest again. DFT relaxed 4 of the proposed structures.", "reaction": "HI(g) → HI*", "its_energy_eV": {"covered": {"rev-vdW-DF2": -0.3, "r²SCAN+rVV10": -0.36, "optB88-vdW": -0.38, "RPBE": 0.18, "range": "0.56 eV, 184% of their mean size (0.08 eV without RPBE)", "signs": "differ, but only by RPBE's"}, "clean": {"rev-vdW-DF2": -0.78, "r²SCAN+rVV10": -0.9, "optB88-vdW": -0.77, "RPBE": -0.17}}, "rise_from_the_clean_face_eV": {"rev-vdW-DF2": 0.48, "r²SCAN+rVV10": 0.54, "optB88-vdW": 0.39, "RPBE": 0.35, "range": "0.19 eV, 43% of their mean size (0.15 eV without RPBE)", "signs": "agree"}, "in_rev-vdW-DF2": {"bonded": "it lies clear of the slab", "bonded_on_the_clean_face": "I to 1 Ru", "bonds_to_the_slab_Å": "none, and the nearest contact is 4.09 Å", "own_bonds_Å": {"I1–H2": 1.64}, "bader_charge_e": -0.0, "bader_charges_e": {"I1": 0.02, "H2": -0.03}, "work_function_eV": {"the_layer_alone": 2.63, "with_it": 2.74}, "wavenumbers_cm-1": "21 25 33 220 283 2067", "to_the_nearest_spectators_Å": ["I1–H(l) 3.21", "I1–H(l) 3.26", "I1–H(l) 3.38"], "structure_Å": "I1 0.00 0.00 5.51; H2 -0.11 -0.07 3.88; H(l) 0.09 -2.71 3.79; H(l) 2.21 -0.88 3.28; H(l) 1.80 1.90 3.38"}, "notes": ["Some of the clean face's values are from a cell of another width.", "HI* is bound differently on the clean face (I to 1 Ru), so the two faces' values are of unlike states."], "doubts": ["Some of these results are doubtful; see the notes after them."], "notes_on_the_results": {"doubts": ["In rev-vdW-DF2 2 of 3 starts of HI* on the clean face didn't stay as they were. The lowest of those became H* + I*, 2.30 eV below the given state, which may be short-lived."]}, "run_times": ["a search for a fragment's layers with the learned potential PET-MAD (220 atoms): 5,787 s on 16 vCPUs (AMD EPYC).", "anneals by molecular dynamics, and relaxations with a learned potential, and not DFT (175 atoms): 136 s on one shared H100.", "relaxations with a learned potential, and not DFT, 2 runs (175 to 177 atoms): 2 to 3 s each on one shared H100.", "rev-vdW-DF2 relaxation of a slab in our DFT code, 8 runs (175 to 177 atoms): 212 to 968 s each on 16 vCPUs (AMD EPYC, Intel Xeon).", "rev-vdW-DF2 single point on a slab in our DFT code, with a search for lower electronic states, 3 runs (175 to 177 atoms): 58 to 1,128 s each on 16 vCPUs (AMD EPYC, Intel Xeon).", "a search for a fragment's poses with the learned potential PET-MAD (102 atoms): 327 s on 16 vCPUs (Intel Xeon).", "a search for a fragment's poses among spectators with the learned potential PET-MAD (177 atoms): 1,253 s on 16 vCPUs (AMD EPYC).", "r²SCAN+rVV10 single point on a slab in our DFT code, with a search for lower electronic states, 2 runs (175 to 177 atoms): 311 to 887 s each on 16 vCPUs (AMD EPYC, Intel Xeon).", "optB88-vdW single point on a slab in our DFT code, with a search for lower electronic states, 2 runs (175 to 177 atoms): 117 to 137 s each on 16 vCPUs (AMD EPYC).", "RPBE single point on a slab in our DFT code, with a search for lower electronic states, 2 runs (175 to 177 atoms): 86 to 173 s each on 16 vCPUs (AMD EPYC, Intel Xeon).", "a run of our DFT code that needed more memory (177 atoms): 273 s on 16 vCPUs (AMD EPYC).", "rev-vdW-DF2 single point on a slab in our DFT code, with a search for lower electronic states (177 atoms): 450 s on 32 vCPUs (AMD EPYC).", "rev-vdW-DF2 force constants of an adsorbate by finite differences in our DFT code (177 atoms): 543 s on 16 vCPUs (AMD EPYC)."]}